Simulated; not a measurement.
{"formula": "Cr4InGeC2", "space_group": "P-6m2", "property": "electric field gradients and quadrupole couplings", "method": {"name": "r²SCAN", "program": "dft", "known_error": "In our tests on 74 crystals, none a known magnet or with a U, 83 quadrupole couplings lay typically 10% from the measured ones, but small ones can be far off, and in four salts with nearly degenerate d orbitals Fe's Mössbauer splittings were mostly 1.6 to 3 times too large."}, "notes": ["The gradients are for atoms at rest. Vzz is the tensor's principal value of largest size. A coupling is the size of eQVzz/h, for the isotope's tabulated quadrupole moment Q (Stone, IAEA, INDC(NDS)-0833, 2021). A site's number counts its element's sites in the structure's order.", "Spin–orbit coupling is left out, which can move the gradients at and beside In. In our tests it moved some heavy elements' by next to nothing, and Bi's in Bi₂Se₃ by over half.", "The gradients are those of the magnetic state, whose order, uneven filling of the orbitals or slight distortion can give a site a gradient or an asymmetry that the structure's symmetry forbids. Where it makes a site's atoms differ, the largest is given. An NQR line leaves out the hyperfine field of that order, which would split it.", "The remaining notes are on the crystal's structure and ground state.", "r²SCAN puts the magnetic metals Cr, Fe and Co too low in energy beside many of their compounds, so one that has been made can seem unstable, most of all where that element is among its competing phases.", "r²SCAN can give a metal moments that are too large, or that the real one lacks, and can choose the wrong order."], "caution": "Some of these results are doubtful; see the notes after them.", "values": {"sites": {"Cr1": {"Vzz_1e21_V_per_m2": 0.27, "asymmetry": 0.0, "isotope": "53Cr", "quadrupole_coupling_size_MHz": 0.962, "highest_NQR_line_MHz": 0.481}, "Cr2": {"Vzz_1e21_V_per_m2": 1.55, "asymmetry": 0.0, "isotope": "53Cr", "quadrupole_coupling_size_MHz": 5.63, "highest_NQR_line_MHz": 2.81}, "In": {"Vzz_1e21_V_per_m2": -22.3, "asymmetry": 0.0, "Vzz_axis": "along c", "isotope": "115In", "quadrupole_coupling_size_MHz": 417, "highest_NQR_line_MHz": 69.5}, "Ge": {"Vzz_1e21_V_per_m2": -18.8, "asymmetry": 0.0, "isotope": "73Ge", "quadrupole_coupling_size_MHz": 89.2, "highest_NQR_line_MHz": 14.9}, "C": {"Vzz_1e21_V_per_m2": 0.12, "asymmetry": 0.0}}}, "structure": {"cell": {"a": 3.053, "c": 12.648}, "sites": [["Cr", "2g", 0, 0, 0.3422], ["Cr", "2h", "1/3", "2/3", 0.1834], ["In", "1a", 0, 0, 0], ["Ge", "1d", "1/3", "2/3", 0.5], ["C", "2i", "2/3", "1/3", 0.2618]], "relaxed_in": "r²SCAN", "starting_structure": "a calculated one from the Open Quantum Materials Database"}, "ground_state": {"method": "r²SCAN", "program": "dft", "energy_above_hull_meV_per_atom": 2, "magnetic_order": "ferrimagnetic"}, "notes_on_the_results": {"notes": ["By Löwdin's projections, In's p orbital along the axis of Vzz holds 1.02 electrons, and the two across it 0.64 each on average. These counts move charge from anions to cations, so they compare only between sites with like neighbours, and to about 0.03 electron. In our tests such counts followed large changes of a gradient, but not always those of about 10%.", "At Cr1, Cr2, Ge and C, a coarser mesh of k-points may change the gradient by up to a quarter, or by 0.04 × 10²¹ V/m² where it is small."]}, "run_times": {"this_property": ["r²SCAN single point with electric field gradients, 2 runs (8 atoms, spin-polarised): 40 s (2,205 k-points) and 82 s (5,103 k-points) on 16 vCPUs.", "r²SCAN single point (8 atoms, 1,024 k-points, spin-polarised): 93 s on 4 vCPUs (AMD EPYC).", "Together these used 39 vCPU-minutes."]}}